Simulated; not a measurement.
{"formula": "Sr3SbBO3", "space_group": "P6_3/mmc", "property": "point defect", "of": {"defect": "C on Sb's site"}, "method": {"name": "HSE06 supercell at one k-point, with the atoms held where r²SCAN left them after a search in PBEsol, and corrected for its size", "program": "VASP 6.6.1, with our DFT code for the band gap and the permittivities, and pydefect 0.10.1 for the correction"}, "notes": ["Charges from +3 to −1 were calculated, in a supercell of 64 atoms whose images lie 10.7 Å apart. There, at one mean-value k-point, away from Γ, VASP relaxed 21 defect structures with PBEsol, and then, with r²SCAN, the best at each charge that the defect held. A relaxation stops, often at its first step in the second functional, once it is predicted to gain under 4 meV more in the first or 8 meV in the second, and that gain is counted. One that runs out of steps may have up to 50 meV left. The size correction (after Kumagai and Oba) uses a static permittivity of 10.4 to 11.3 by axis.", "Each charge's spin was chosen at a k-point that splits degenerate levels, and in PBEsol unless another came close there, so a higher one may be the true one. Only the nearest neighbours are listed, so longer bonds may be left out.", "The remaining notes are on the crystal's structure and ground state.", "The gap in r²SCAN is typically 20 to 30% too narrow, by our tests.", "With spin–orbit coupling a gap in r²SCAN is usually too narrow, so it needn't be nearer the real one than the gap without."], "caution": "Some of these results are doubtful; see the notes after them.", "values": {"host_band_gap_eV": 2.93, "stable_charges": [2, 1, 0, -1], "transition_levels": [{"charges": "+2/+1", "above_valence_band_eV": 0.27, "below_conduction_band_eV": 2.65}, {"charges": "+1/0", "above_valence_band_eV": 1.1, "below_conduction_band_eV": 1.83}, {"charges": "0/-1", "above_valence_band_eV": 1.69, "below_conduction_band_eV": 1.24}]}, "structure": {"cell": {"a": 5.344, "c": 13.673}, "sites": [["Sr", "2b", 0, 0, 0.25], ["Sr", "4f", "1/3", "2/3", 0.6112], ["Sb", "2a", 0, 0, 0], ["B", "2c", "1/3", "2/3", 0.25], ["O", "6h", 0.4829, 0.9658, 0.25]], "relaxed_in": "r²SCAN", "starting_structure": "a calculated one, made by putting other elements into a structure from the Materials Project or the Crystallography Open Database and relaxing it with the learned potential PET-OMat"}, "ground_state": {"method": "r²SCAN", "program": "our DFT code", "energy_above_hull_meV_per_atom": 0, "magnetic_order": "none"}, "notes_on_the_results": {"notes": ["VASP then ran HSE06 on four of the defect's structures and on the perfect cell, with the atoms held. Those are the states that were stable in r²SCAN or might become so, and the hybrid hasn't tested any other charge. The valence-band top is the perfect cell's highest level, moved by r²SCAN's step from its k-point to the true top, and the gap of 2.9 eV is HSE06's by our DFT code. These values leave out spin–orbit coupling, which narrows the ground state's gap by 0.15 eV.", "As the Fermi level rises through the gap, the defect's charge goes from +2 to +1, then 0, then −1. (+2/+1) lies 0.27 eV above the valence-band top and 2.65 eV below the conduction-band bottom. (+1/0) lies 1.10 eV above the valence-band top and 1.83 eV below the conduction-band bottom. (0/−1) lies 1.69 eV above the valence-band top and 1.24 eV below the conduction-band bottom.", "Counting from the valence-band top, the study from r²SCAN's energies, in the same gap, has (+2/+1) at 0.19 eV; (+1/0) at 0.96 eV; (0/−1) at 1.65 eV.", "At a charge of −1, it has 8 Sr at 2.92 to 3.55 Å, where Sb had 8 Sr at 3.43 Å, and lies 0.3 Å off the site. At a charge of 0, with one unpaired electron and 83% of the atoms' spin on one C, it has 5 Sr at 2.82 to 3.62 Å, where Sb had 8 Sr at 3.43 Å (of which 3 Sr are now 3.70 to 3.83 Å away), and lies 0.5 Å off the site. At a charge of +1, with two unpaired electrons and 88% of the atoms' spin on one C, it has 8 Sr at 3.20 to 3.70 Å, where Sb had 8 Sr at 3.43 Å, and lies 0.3 Å off the site. At a charge of +2, with three unpaired electrons and 91% of the atoms' spin on one C, it has 8 Sr at 3.19 to 3.84 Å, where Sb had 8 Sr at 3.43 Å, and lies 0.4 Å off the site.", "That near the valence-band top, and at so high a charge, (+2/+1) may not lie in the gap at all, given the error of the correction for the cell's size.", "In the study in r²SCAN, the last hole at a charge of +2 is bound hardly more deeply, if at all, than one that traps itself in the perfect crystal, which gains 0.32 eV with its self-interaction avoided. So it may belong or pass to the host, and that charge may not be stable. HSE06 often makes so wide a gap too narrow, by a few tenths of an eV or, in the widest, by over 2 eV, so levels may lie further from one edge or both than is given, and one just inside the true gap may be missed."], "on_the_method": {"known_error": "Only two deep acceptors' levels were checked, which were 0.06 and 0.13 eV deeper than measured."}}, "run_times": {"this_property": ["Our DFT code, r²SCAN single point (16 atoms, 50 k-points): 6 s on 4 vCPUs (AMD EPYC 9R45).", "Our DFT code, HSE06 single point with band energies (16 atoms, 50 k-points, bands at 3 k-points): 56 s on 16 vCPUs (AMD EPYC).", "Our DFT code, r²SCAN single point with band energies (16 atoms, 108 k-points, bands at 4 k-points): 11 s on 4 vCPUs (Intel Xeon Platinum 8375C).", "Our DFT code, r²SCAN DFPT Γ-point phonons, permittivity and Born charges with their ground state (16 atoms, 50 k-points, further k-points of its own for the field's response): 5.2 min on 4 vCPUs (Intel Xeon Platinum 8175M).", "pydefect, finite-size charge corrections, 24 runs: 1 to 4 s each on 4 vCPUs, summing to 52 s.", "Its runs, timed or not, include those on the perfect crystal, and the semilocal search for the defect's structures."]}}